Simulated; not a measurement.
{"formula": "Hf3TiO8", "space_group": "P-1", "property": "point defect", "of": {"defect": "N on O's site", "site": ["O", "2i", 0.0391, 0.0346, 0.6243]}, "method": {"name": "r²SCAN supercell at one k-point, searched from several starting structures in PBEsol, relaxed in VASP, given its energies by single points in our DFT code, corrected for its size, and set against HSE06's band edges, with VASP's changes of energy in a larger supercell of 192 atoms", "program": "VASP 6.6.1 for the supercells' structures, with our DFT code for their energies, our DFT code for the band edges and the permittivity, and pydefect 0.10.1 for the correction", "known_error": "Twenty-four acceptors' levels were 0.26 eV from measured ones on average, and mostly too deep; formation energies were 0.5 eV off for Schottky and Frenkel pairs, nearly all in halides, and a like calculation of neutral oxygen vacancies was 0.8 eV off; those tests had no larger supercell, with which 21 acceptors' error fell from 0.22 to 0.16 eV. All those tests but the oxygen vacancies' had VASP's energies for the supercells, and not our DFT code's. The cells weren't relaxed again in our DFT code, which would usually change the energies only slightly. A capture's relaxation and emission peak are more sensitive to that."}, "notes": ["The remaining notes are on the crystal's structure and ground state.", "In a wide-gap oxide of Ti, V, Nb, Ta, Mo or W, the gap in r²SCAN is typically 0 to 15% below the measured edge of absorption, by our tests."], "caution": "Some of these results are doubtful; see the notes after them.", "structure": {"cell": {"a": 5.044, "b": 5.26, "c": 10.203, "alpha": 90.66, "beta": 90.83, "gamma": 99.17}, "sites": [["Hf", "2i", 0.2154, 0.2859, 0.4804], ["Hf", "2i", 0.2183, 0.2916, 0.9786], ["Hf", "2i", 0.2201, 0.794, 0.7704], ["Ti", "2i", 0.2484, 0.7938, 0.2731], ["O", "2i", 0.0391, 0.0346, 0.6243], ["O", "2i", 0.0505, 0.0217, 0.1219], ["O", "2i", 0.0613, 0.533, 0.6248], ["O", "2i", 0.0633, 0.5293, 0.1342], ["O", "2i", 0.4273, 0.6471, 0.407], ["O", "2i", 0.426, 0.6567, 0.9168], ["O", "2i", 0.4337, 0.137, 0.3383], ["O", "2i", 0.4449, 0.16, 0.8323]], "relaxed_in": "r²SCAN", "starting_structure": "an ordered model of a disordered alloy, made by putting other elements into a structure from the Materials Project or the Crystallography Open Database and relaxing it with the learned potential PET-OMat"}, "values": {"host_band_gap_eV": 4.59, "stable_charges": [3, 1, -1], "further_charges_may_be_stable": true, "transition_levels": [{"charges": "+3/+1", "above_valence_band_eV": 1.35, "below_conduction_band_eV": 3.24}, {"charges": "+1/-1", "above_valence_band_eV": 1.6, "below_conduction_band_eV": 2.99}], "formation_energy_with_fermi_level_at_valence_band_top_eV": {"+3": -1.53, "+2": -0.15, "+1": 1.17, "0": 2.95, "-1": 4.37}, "formation_energy_with_fermi_level_in_mid_gap_eV": 2.07, "growth_for_these_energies": {"favours_the_defect": "most", "chemical_potentials_from_elements_at_0_K_eV": {"N": -1.03, "O": -3.56}, "in_equilibrium_with": ["the phases into which the crystal would decompose, in its place", "N₂ gas at 1000 K and 1 bar", "solid TiO₂ from the Materials Project", "solid TiN from the Materials Project"]}, "capture_of_a_carrier": {"charge_before": 0, "captures": "electron", "zero_phonon_line_eV": 3.17, "relaxation_energy_eV": null, "mean_phonon_energy_meV": null, "huang_rhys_factor": null, "classical_barrier_to_nonradiative_capture_eV": null, "emission_peak_if_radiative_eV": null, "emission_width_at_300_K_eV": null}}, "ground_state": {"method": "r²SCAN", "program": "our DFT code", "energy_above_hull_meV_per_atom": 27, "magnetic_order": "none"}, "notes_on_the_results": {"notes": ["Charges from +3 to −1 were calculated, in a supercell of 96 atoms whose images lie 10.5 Å apart. There, at one mean-value k-point, away from Γ, VASP relaxed 111 defect structures with PBEsol, and then, with r²SCAN, the best at each charge that the defect held. A relaxation stops, often at its first step in the second functional, once it is predicted to gain under 4 meV more in the first or 8 meV in the second, and that gain is counted. One that runs out of steps may have up to 50 meV left. The size correction (after Kumagai and Oba) uses a static permittivity of 18 to 30 by axis. Each of three sites of O had its own search through the charges. The numbers here are for the site O1, on which the defect costs least in r²SCAN, to within 0.05 eV, at a charge of +1. Of the eight sites that O has, only three were calculated.", "Aligned by the mean electrostatic potential, HSE06's valence-band top lies 0.67 eV below r²SCAN's, and its conduction-band bottom 0.63 eV above r²SCAN's, whose gap is 3.29 eV with the supercell's settings. These values leave out spin–orbit coupling, which hardly changes the ground state's gap. Unless it is said below, a deep level stays put while those edges move, so its depth changes by that edge's shift.", "The formation energies and levels are from single points in our DFT code with r²SCAN, at the same k-point, on the structures that VASP relaxed: the perfect cell's and the defect's at charges of +3, +2, +1, 0 and −1. The elements' energies are our DFT code's too, as the chemical potentials are. The structures, the spins, the orbitals that decide which states count, the changes in the larger supercell and the relaxation that follows a capture are VASP's. So are r²SCAN's own gap and band edges above, and the energy by which the perfect crystal traps a carrier, which therefore compares only roughly with the energies here. Any other structure's energy is VASP's, plus the two codes' difference at the nearest of those charges.", "With r²SCAN, VASP also relaxed the states that are stable or nearly so in a larger supercell, of 192 atoms whose images lie 13.4 Å apart, and corrected them likewise. That changed their energies by +0.08 eV at +3, +0.02 eV at +2, 0.00 eV at +1, −0.01 eV at 0 and 0.00 eV at −1. The results include those changes, while the structures, the relaxation that follows a capture and any other state's energy are the first cell's. Counting from the valence-band top, the first cell alone gave (+3/+1) at 1.39 eV; (+1/−1) at 1.59 eV.", "The level (+3/+1) takes more than one electron at once, but there the charge +2 lies 0.03 eV higher, so near that a negative U isn't shown. The level (+1/−1) takes more than one electron at once (negative U), and there the charge 0 lies 0.18 eV higher.", "At a charge of −1, it has 1 Ti at 1.96 Å, 3 Hf at 2.10 to 2.20 Å and 1 O at 2.48 Å, where O had 3 Hf at 2.10 to 2.24 Å, 1 Ti at 2.11 Å and 1 O at 2.45 Å. At a charge of +1, it has 1 O at 1.51 Å, 1 Ti at 1.99 Å and 2 Hf at 2.28 to 2.32 Å, where O had 3 Hf at 2.10 to 2.24 Å, 1 Ti at 2.11 Å and 1 O at 2.45 Å (of which 1 Hf is now 2.34 Å away), and lies 0.4 Å off the site. At a charge of +3, it has 2 O at 1.45 Å, 1 Ti at 1.97 Å and 1 Hf at 2.26 Å, where O had 3 Hf at 2.10 to 2.24 Å, 1 Ti at 2.11 Å and 1 O at 2.45 Å (of which 2 Hf are now 2.84 to 3.43 Å away), and lies 1.3 Å off the site.", "These energies put the crystal 27 meV per atom above its competing phases of other formulas, which is within the functional's error, so it is taken as level with them, which narrows the chemical potentials' range or fixes them.", "At a charge of 0 the defect can capture an electron from the conduction-band bottom, which frees 3.17 eV. The energy that the atoms then give to phonons is too sensitive to the small forces that were left on the initial structure, so it isn't given, and nor is what follows from it. Any error in HSE06's gap passes into these energies. This capture is at the level (0/−1), 1.41 eV above the valence-band top and 3.17 eV below the conduction-band bottom. That isn't among the levels above, since the state at a charge of 0 misses being stable by 0.18 eV where it comes nearest. In that state, with one unpaired electron and 55% of the atoms' spin on one N, it has 1 Ti at 2.01 Å, 3 Hf at 2.19 to 2.33 Å and 1 O at 2.33 Å, where O had 3 Hf at 2.10 to 2.24 Å, 1 Ti at 2.11 Å and 1 O at 2.45 Å. The electron is taken from its band's edge, though by this method it first traps itself in this crystal, by 0.73 eV, which would lower the zero-phonon line by as much.", "The levels on the other sites are only for information, and are from r²SCAN's energies in the first supercell, counted from HSE06's valence-band top. On O2 it costs 0.11 eV more in mid-gap, and has (+3/−1) at 1.58 eV. On O6 it costs 0.81 eV more in mid-gap, and has (+3/+2) at 1.37 eV; (+2/+1) at 1.66 eV; (+1/0) at 1.71 eV; (0/−1) at 2.11 eV.", "N₂ and O₂ are taken as no richer than at 1000 K and 1 bar, and all else is at 0 K. With the Fermi level less than 0.51 eV above the valence-band top, or less than 0.22 eV below the conduction-band bottom, its energy is below zero, so it would form until it had pushed the Fermi level back.", "No charge more positive than +3 was calculated, though it may reach one, so a level may be missing, and the formation energy too high. Only the nearest neighbours are listed, so longer bonds may be left out. An element's sites are numbered in the order in which the structure lists them. In such a compound of Ti, HSE06's gap may be too wide as well as too narrow, and the levels' depths err with it. The edges' error also passes into the formation energies of charged states, and of those with a shallow or localised carrier."]}, "run_times": {"this_property": ["Our DFT code, r²SCAN single point, 7 runs: from 21 s (24 atoms, 40 k-points) to 4.8 min (96 atoms, 1 k-point, spin-polarised, charged cell) on 4 vCPUs (Intel Xeon), summing to 17 min.", "Our DFT code, HSE06 single point with band energies (24 atoms, 18 k-points, bands at 7 k-points): 2.8 min on 16 vCPUs (AMD EPYC).", "Our DFT code, r²SCAN single point with band energies (24 atoms, 72 k-points, bands at 4 k-points): 32 s on 4 vCPUs (Intel Xeon 6975P-C).", "Our DFT code, r²SCAN DFPT Γ-point phonons, permittivity and Born charges with their ground state (24 atoms, 40 k-points, further k-points of its own for the field's response): 3.3 min on 16 vCPUs (Intel Xeon).", "pydefect, finite-size charge corrections, 120 runs: 2 to 6 s each on 4 vCPUs, summing to 7.8 min.", "Its runs, timed or not, include those on the perfect crystal, and any on an element, but not those behind its hull of competing phases."]}}